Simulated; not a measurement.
{"formula": "Ba3CuSb2O9", "space_group": "C2/m", "property": "refractive index and optical absorption", "method": {"name": "r²SCAN by independent particles, moved to HSE06's gap, without excitons, local fields, phonons or spin–orbit coupling", "program": "dft", "known_error": "We have no test on magnets, and in our tests on 54 other crystals with direct gaps over 1.2 eV, it missed the refractive index measured below the gap by 3% on average."}, "notes": ["The onsets share the error of HSE06's gap. In our tests on nine magnetic oxides of copper, HSE06's gap was always wider than the measured one, by 1.4 eV on average.", "The remaining notes are on the crystal's structure and ground state.", "r²SCAN can choose the wrong magnetic order, or give one to a crystal that really has none."], "caution": "Some of these results are doubtful; see the notes after them.", "values": {"refractive_index_at_long_wavelengths": 2.11, "electronic_permittivity": 4.46, "refractive_index_at_589_nm": 2.25, "refractive_index_at_589_nm_by_polarisation": {"along b": 2.22, "at 4° from c": 2.23, "nearly perpendicular to the bc plane": 2.32}, "birefringence_at_long_wavelengths": 0.049, "birefringence_at_589_nm": 0.1, "abbe_number": null, "onset_of_direct_absorption_at_1_per_μm_eV": 2.04, "onset_above_band_gap_eV": 0.26, "onset_of_direct_absorption_at_10_per_μm_eV": 3.02, "direct_absorption_at_589_nm_per_μm": 1.3, "efficiency_of_an_ideal_solar_cell_0.5_μm_thick_by_direct_absorption_percent": 17.2}, "structure": {"cell": {"a": 9.906, "b": 5.826, "c": 7.114, "beta": 92.2}, "sites": [["Ba", "2a", 0, 0, 0], ["Ba", "4i", 0.3355, 0, 0.3453], ["Cu", "2c", 0, 0, 0.5], ["Sb", "4i", 0.3297, 0, 0.8282], ["O", "2b", 0, 0.5, 0], ["O", "4e", 0.25, 0.25, 0], ["O", "4i", 0.1592, 0, 0.6755], ["O", "8j", 0.0933, 0.2584, 0.3222]], "relaxed_in": "r²SCAN", "starting_structure": "a calculated one from the Alexandria database"}, "ground_state": {"method": "r²SCAN", "program": "dft", "energy_above_hull_meV_per_atom": 7, "magnetic_order": "antiferromagnetic"}, "notes_on_the_results": {"notes": ["Every transition is moved up by 1.48 eV, which makes the least direct gap 1.85 eV, as in HSE06. The band gap in HSE06 is 1.78 eV, and without phonons nothing is absorbed between the two.", "The transition across r²SCAN's least direct gap is forbidden or nearly so: its Kane energy 2|p|²/m is under 0.01 eV. The first transition at that point whose mean Kane energy is 1 eV or more lies 1.37 eV higher.", "Some polarisation reaches 1 per μm at 1.98 eV, and each has done so by 2.22 eV. But they don't all reach it at once until 2.37 eV.", "Up to 9 eV, the mean ε₂, smoothed, has peaks of 2.2 at 3.3 eV and 1.7 at 5.2 eV.", "Light of 589 nm lies above the direct gap, so the index there is the real part of a complex one, which we haven't tested and which can change fast with the wavelength. The mean index rises by 0.0706 from 656 to 486 nm, for an Abbe number of 17.8, which doesn't count, since the crystal absorbs at or near those wavelengths.", "Sunlight (AM1.5G) offers 20.1 mA/cm² above the band gap of 1.78 eV, of which a film 500 nm thick on a mirror, with no reflection at its front, absorbs 12.7 by direct transitions. With only the radiative loss of a perfect absorber with that gap, a film's efficiency would be 17.2%. That is as uncertain as the absorption near the edge.", "The shift exceeds the gap that it corrects, so the strength of the absorption near the edge is uncertain. Where that absorption is strong, the index is uncertain too, even at long wavelengths. In a magnet one shift for all transitions is crude, and those within an ion's own shell, which colour many such crystals, are missing. If p, d or f levels of Sb form a band edge, spin–orbit coupling mixes them, which can brighten a weak or forbidden transition, though not one that parity forbids, and can shrink the spread between polarisations.", "The remaining notes are on the crystal's structure and ground state.", "The crystal's relaxation began in space group P-3m1 with 15 atoms in the primitive cell, and didn't keep that symmetry.", "Against the structure on which the magnetic orders were first compared, the lowest one's relaxation strains the crystal by up to 2.3% and shifts atoms by up to 0.11 Å.", "The ground state's band edges weren't searched for again with spin–orbit coupling, so its gap with that may be too wide.", "Without a U, the gap in r²SCAN of a compound with moments on an open d shell can be several times too narrow."]}, "run_times": {"this_property": ["HSE06 single point with band energies (30 atoms, 18 k-points, bands at 8 k-points, spin-polarised): 69 s on 16 vCPUs (AMD EPYC).", "r²SCAN single point with independent-particle optics, 2 runs (30 atoms, 288 k-points, spin-polarised): 3.5 min (1 k-point for the optics, 65 empty bands) and 93 min (119 empty bands) on 16 vCPUs (AMD EPYC).", "Together these used 26 vCPU-hours."]}}